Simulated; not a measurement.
{"formula": "BaCo(SeO3)2", "space_group": "C2/c", "property": "magnetic ordering temperature, exchange couplings and magnons", "method": {"name": "r²SCAN+U (U = 2.3 eV on Co) fit to collinear orders' energies, with a classical Monte Carlo", "program": "The DFT code and UppASD 6.0.2", "known_error": "On oxides and fluorides with a U it was mostly too low, and came within a quarter of the measured ordering temperature for 7 of 9 in our first test but only 1 of 11 in a second, where it gave 0.1 to 2 times the measured one, and it was far too high for a ferromagnetic iodide."}, "notes": ["These values belong to the calculated collinear order, which may well not be the real one, and another order would have others.", "The couplings are from the energies of collinear orders, with the relaxed crystal held. 12 runs were made, in cells of up to 40 atoms. The k-meshes have 15 to 30 points.", "The model leaves out anisotropy, which can hold a collinear order against a small gain.", "The Curie–Weiss temperature is much rougher than an ordering temperature, and can have the wrong sign where couplings compete.", "A coupling's neighbours are the number of such pairs that an atom of its first site has, on average.", "With the same couplings, quantum spins S would have mean-field and Curie–Weiss temperatures (S + 1)/S times as large as these classical ones.", "With a U the couplings and magnons may still be too strong. Classical spins order too low, which can hide that in the temperature.", "The remaining notes are on the crystal's structure and ground state.", "In our tests on oxides, the gap in r²SCAN with a U missed measured ones by 0.5 eV on average, and was about as often too wide as too narrow.", "r²SCAN+U can choose the wrong magnetic order, or give one to a crystal that really has none."], "caution": "Some of these results are doubtful; see the notes after them.", "structure": {"cell": {"a": 7.894, "b": 5.291, "c": 15.915, "beta": 95.13}, "sites": [["Ba", "4e", 0, 0.0238, 0.25], ["Co", "4a", 0, 0, 0], ["Se", "8f", 0.1492, 0.4994, 0.4074], ["O", "8f", 0.0386, 0.2232, 0.9034], ["O", "8f", 0.0094, 0.2831, 0.0844], ["O", "8f", 0.1843, 0.4678, 0.3057]], "relaxed_in": "r²SCAN+U (U = 2.3 eV on Co)", "starting_structure": "a calculated one from the Open Quantum Materials Database"}, "values": {"neel_temperature_K": null, "mean_field_temperature_K": null, "curie_weiss_temperature_K": -16, "model_keeps_the_order": false, "magnon_bandwidth_meV": null, "mean_spins_with_what_they_induce_μB": {"Co": 3.0}, "chief_couplings": [{"pair": "Co–Co", "distance_Å": 4.75, "neighbours": 2, "spins": "half opposed", "J_meV": 0.26}, {"pair": "Co–Co", "distance_Å": 4.75, "neighbours": 2, "spins": "half opposed", "J_meV": 0.03}, {"pair": "Co–Co", "distance_Å": 5.29, "neighbours": 2, "spins": "opposed", "J_meV": -2.42}]}, "ground_state": {"method": "r²SCAN+U", "program": "dft", "energy_above_hull_meV_per_atom": 44, "magnetic_order": "antiferromagnetic"}, "notes_on_the_results": {"notes": ["They are fitted to E = −Σ J e·e over pairs of unit vectors, so a positive J favours parallel spins. There are 5 couplings, out to 9.0 Å, which take in those of longer bonds. Of the couplings, 2 are too small to tell from none, and taken as none. The fit has no separate term for 3 bonds within that reach, the shortest at 7.89 Å, so their couplings are either missing or taken in by others. The fit misses the energies by 0.01 meV per spin, where those energies span 5.1 meV per spin.", "All of one atom's couplings add up to: Co +4.84 meV. In such a sum each counts as positive where it favours this order. In the model, parallel spins lie 4.6 meV per spin above this order, with the structure held.", "Cooled in UppASD, the model ends in a spiral or canted state, 0.23 meV per spin below this order. That gain is 8.6% of the cooled state's energy. In that state the Co–Co pairs at 4.75 Å that are opposed in this order have a mean cosine of 0.00, and the Co–Co pairs at 4.75 Å that are parallel in this order have a mean cosine of 0.00.", "In a classical Monte Carlo (UppASD) the cooled state orders at 5.4 K, against 20 K in mean field. Since that state isn't the collinear order that was calculated, neither of its temperatures is given as a value. In one direction its order has next to no stiffness, since its layers or chains are hardly coupled or since couplings cancel, and a lone layer or chain of such spins never quite orders. So the Monte Carlo's figure is only an estimate: the temperature at which the order spreads across the finite sample that was simulated, or across one of its layers. Whether and where the real crystal orders would depend on its anisotropy and on quantum fluctuations, which are left out.", "The remaining notes are on the crystal's structure and ground state.", "The crystal lies 44 meV per atom above another structure of this formula, one from the Materials Project in space group Pnma."]}, "run_times": {"this_property": ["r²SCAN+U single point, 11 runs (spin-polarised): from 15 s (20 atoms, 30 k-points) to 37 s (40 atoms, 16 k-points) on 16 vCPUs (AMD EPYC), summing to 4.1 min.", "r²SCAN+U single point (20 atoms, 30 k-points, spin-polarised): 25 s on 4 vCPUs (AMD EPYC).", "UppASD, classical Heisenberg Monte Carlo temperature scan with the model's ground state (4 spins and 12 couplings per cell, supercells of some thousands of spins): 39 s on 16 vCPUs (AMD EPYC).", "Together these used 78 vCPU-minutes."]}}